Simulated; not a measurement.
{"series": "The resistance of the (11-22) twin boundary in WC type conductors", "what_changes": "the conductor, and with it any crystal structure and the boundary's lowest form, such as which element lies on its plane", "about": "These values are gathered from the members' own records, and the series may have further members that aren't given here. A pair of members is compared in the methods that have both. The methods disagree on it if two put it in opposite orders, each by more than any stated margin, and it's otherwise too close to tell if one is within that margin. Signs are counted likewise. A percentage is null where the mean size is within the margin. Agreement between methods doesn't show that they're right.", "quantities": [{"quantity": "the specific resistance at 300 K, in fΩ m²", "methods_and_checks": [{"for": ["MoP (WC type)"], "about": "Landauer transmission from plane-wave DFT, in r²SCAN, PBEsol and LAK (the meta-GGA of Lebeda, Aschebrock and Kümmel), across one flat, ordered boundary that r²SCAN relaxed from potentials' proposals. The resistance leaves out the perfect crystals' ballistic one. We found no usable measurement of the resistance of a boundary or fault in such a compound. On elemental metals' clean boundaries this method missed its lab check, as in earlier studies, since real polycrystals resisted up to several times as much."}, {"for": ["TaN (WC type)", "WC (WC type)"], "about": "Landauer transmission from plane-wave DFT, in r²SCAN, PBEsol, LAK (the meta-GGA of Lebeda, Aschebrock and Kümmel) and PBEsol+SOC (with spin–orbit coupling), across one flat, ordered boundary that r²SCAN relaxed from potentials' proposals. The resistance leaves out the perfect crystals' ballistic one. We found no usable measurement of the resistance of a boundary or fault in such a compound. On elemental metals' clean boundaries this method missed its lab check, as in earlier studies, since real polycrystals resisted up to several times as much."}], "members": [{"member": "MoP (WC type)", "r²SCAN": 2.08, "PBEsol": 2.0, "LAK": 2.17}, {"member": "TaN (WC type)", "note": "In r²SCAN, PBEsol, LAK and PBEsol+SOC: a crystal has few channels. In PBEsol+SOC: the program warned of cutoff below recommended.", "r²SCAN": 46.0, "PBEsol": 29.4, "LAK": 66.2, "PBEsol+SOC": 151.0}, {"member": "WC (WC type)", "r²SCAN": 5.04, "PBEsol": 4.7, "LAK": 5.83, "PBEsol+SOC": 5.7}], "agreement": {"margin": 0.02, "all methods": {"on_each_member's_sign": {"agree": 3, "disagree": 0}, "on_each_pair's_order": {"agree": 3, "disagree": 0}}, "PBEsol against r²SCAN": {"on_each_member's_sign": {"agree": 3, "disagree": 0}, "on_each_pair's_order": {"agree": 3, "disagree": 0}, "mean_difference": -5.67, "mean_absolute_difference_as_percent_of_the_mean_size": 32.0, "mean_absolute_difference_in_changes_between_members_as_percent_of_their_mean_size": 37.6}, "LAK against r²SCAN": {"on_each_member's_sign": {"agree": 3, "disagree": 0}, "on_each_pair's_order": {"agree": 3, "disagree": 0}, "mean_difference": 7.03, "mean_absolute_difference_as_percent_of_the_mean_size": 39.7, "mean_absolute_difference_in_changes_between_members_as_percent_of_their_mean_size": 45.8}, "PBEsol+SOC against r²SCAN": {"on_each_member's_sign": {"agree": 2, "disagree": 0}, "on_each_pair's_order": {"agree": 1, "disagree": 0}, "mean_difference": 52.8, "mean_absolute_difference_as_percent_of_the_mean_size": 207.0, "mean_absolute_difference_in_changes_between_members_as_percent_of_their_mean_size": 254.7}}}]}